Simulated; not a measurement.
{"title": "CHF₃ breaking its C–F bond, on bare Ag(111)", "sort": "an etchant's dissociation", "process": "chemical etching, by neutral molecules or atoms in a vacuum, with no ions, light or solvent", "equation": "the surface + CHF₃(g) → CHF₂ (on 1 Ag) + F (on 3 Ag)", "notation": "A star marks an atom that is bound to the rest of the solid, a dot a dangling bond, and (g) one molecule or atom in the gas.", "surface": "bare Ag(111).", "molecules": ["CHF₃, trifluoromethane"], "series": [{"series": "A molecule breaks one of its bonds on a bare surface (the surface: bare Ag(111))", "what_changes": "the etchant", "here": "CHF₃"}, {"series": "A molecule breaks one of its bonds on a bare surface (the etchant: CHF₃)", "what_changes": "the surface and its site", "here": "bare Ag(111)"}], "method": {"slab": "The slab was cut from the bulk crystal, with 4 atomic layers. The lowest 2 are held at the bulk's places. For this record DFT relaxed all but the 32 held atoms of the slab's 64 (Ag₆₄), in a periodic cell of 11.53 by 11.53 Å at 120° (1.15 nm²) that is 25 Å high.", "dft": "Plane-wave PAW DFT, with a cutoff of 570 eV (around which the plane waves fade out), a 4×4 mesh of k-points shifted from Γ by 0.5 and 0.5 of a step, Gaussian smearing of 0.2 eV and a dipole correction. Each gas is one molecule in a box, at the same cutoff. Structures were converged on r²SCAN+rVV10's own forces, to 0.03 eV/Å unless a doubt says otherwise, by our optimiser, in which a learned potential only chooses the next point. Each energy is then a single point with a search for lower electronic states, magnetic ones included. The values in rev-vdW-DF2 and RPBE are such single points on r²SCAN+rVV10's structures, and not those methods' own minima or saddles. RPBE has no dispersion term, so can put a state that dispersion binds, as it does a large adsorbed molecule, far too high.", "search": "Paths were searched with the potential PET-MAD (PET-MAD-S 1.6, learned from r²SCAN without spin), with D3(BJ) added. From 2 choices of reacting atoms it relaxed 97 poses with the bonds half made, tried to climb from 16 of them to saddles, and drove the bonds from 10 other starts, and found 26 paths, repeats included. The choices were of these sorts: with only F drawn to Ag; with F drawn to Ag and C to Ag. 7 of the lowest paths were then tried in DFT. The record gives one that runs downhill from the gas if there is one, and otherwise the lowest, preferring those without side reactions. Each saddle has a negative curvature in DFT, and was followed down on both sides. A lower path, or another reaction altogether, may exist. Any barrier between the gas and the path's start wasn't searched for in DFT. Beside those counts, a second search from 37 new starts, with another learned potential, offered DFT two further paths. The lowest product was sought from poses of the whole gas, and then by 416 relaxations in another learned potential, with the fragments set down at random sites or as in like cases' products. DFT relaxed 4 of the forms that those searches gave. The times that are listed leave out those searches' runs on the potentials.", "zero_point_terms": "They are harmonic, from the vibrations of 6 atoms at and around the reacting bonds, with all the others held.", "warnings": "The optimiser's points go through the program's interface for dynamics, which can warn of a trajectory's energy whenever the search jumps to an unrelated structure. A real change of electronic state at a given structure shows against its single point, and is then listed as a doubt."}, "known_errors": ["This sort of step hasn't been checked against measurements. Where 17 saddles from the same search were set against experiments, mostly for small molecules on silicon and metals, r²SCAN+rVV10's energy from the gas was off by 0.38 eV on average (70% of their mean size), and too low in 16. In a related check of 14 measured bonds of H, O, Cl and I atoms to metals, r²SCAN+rVV10 overbound by a mean 12% (28% in the four with a halogen), where RPBE erred by 5%.", "In a random 44 steps with a whole barrier, a harder search from another seed moved that by a mean 0.04 eV (3%), and lowered no highest saddle by over 0.05 eV, but in two it found only a barrier 0.3 or 0.5 eV (5 or 48%) higher. Of eight with a partial or stray path, it lowered one by 1.05 eV (75% of those barriers' mean). Of 11 with no barrier, it gave a saddle in one. ", "Energies are electronic ones, extrapolated to no smearing, with no zero-point, thermal or entropy terms and no spin–orbit coupling. They hold for this slab and coverage, and the slab's size wasn't varied for this case."], "reacting_bonds": {"mechanism_searched": "One C–F bond parts. The halves were drawn towards open atoms of the surface, but are free to end anywhere, or to part further.", "site_and_mechanism": "with only F drawn to Ag", "bonds_to_break": ["F67–C65"], "pairs_that_the_search_drew_together": ["Ag49–F67"]}, "outcome": "One saddle was found on the path. The lowest product found with no other bond of the gas parted is another form of CHF₂ (on 1 Ag) + F (on 3 Ag).", "values": [{"quantity": "barrier", "definition": "The energy of the saddle less that of intermediate 1.", "eV": {"r²SCAN+rVV10": 1.88, "rev-vdW-DF2": 1.93, "RPBE": 2.07}, "agreement": "The slab's 2 methods with dispersion span 0.05 eV, or 3% of r²SCAN+rVV10's value.", "zero_point_term_to_add_eV": {"r²SCAN+rVV10": -0.13}}, {"quantity": "saddle's energy from the gas", "definition": "The energy of the saddle less that of the reactants apart. It's negative where the saddle lies below the gas's level.", "eV": {"r²SCAN+rVV10": 1.65, "rev-vdW-DF2": 1.79, "RPBE": 2.23}, "agreement": "The slab's 2 methods with dispersion agree on the sign, and span 0.14 eV, or 8% of r²SCAN+rVV10's value. RPBE, without dispersion, has the same sign as r²SCAN+rVV10.", "zero_point_term_to_add_eV": {"r²SCAN+rVV10": -0.13}}, {"quantity": "reverse barrier", "definition": "The energy of the saddle less that of the path's end.", "eV": {"r²SCAN+rVV10": 0.99, "rev-vdW-DF2": 0.81, "RPBE": 0.56}, "agreement": "The slab's 2 methods with dispersion span 0.18 eV, or 18% of r²SCAN+rVV10's value.", "zero_point_term_to_add_eV": {"r²SCAN+rVV10": -0.04}}, {"quantity": "largest rise", "definition": "Each method's own largest rise from one state to a later one, between the reactants and the products, among the states that it calculated. In r²SCAN+rVV10 it's from intermediate 1 to the saddle.", "eV": {"r²SCAN+rVV10": 1.88, "rev-vdW-DF2": 1.93, "RPBE": 2.23}, "agreement": "The slab's 2 methods with dispersion span 0.05 eV, or 3% of r²SCAN+rVV10's value.", "zero_point_term_to_add_eV": {"r²SCAN+rVV10": -0.13}}, {"quantity": "adsorption energy", "definition": "The energy of intermediate 1 less that of the reactants apart. It's negative where the gas binds, before it reacts. Only places near the reacting sites were searched.", "eV": {"r²SCAN+rVV10": -0.23, "rev-vdW-DF2": -0.13, "RPBE": 0.16}, "agreement": "The slab's 2 methods with dispersion agree on the sign, and span 0.10 eV, or 43% of r²SCAN+rVV10's value. RPBE, without dispersion, has the opposite sign to r²SCAN+rVV10.", "zero_point_term_to_add_eV": {"r²SCAN+rVV10": 0.01}}, {"quantity": "reaction energy", "definition": "The energy of the path's end less that of the reactants apart. It's negative where the step releases energy. The product is the minimum in which this path ends, and may not be the lowest.", "eV": {"r²SCAN+rVV10": 0.66, "rev-vdW-DF2": 0.99, "RPBE": 1.66}, "agreement": "The slab's 2 methods with dispersion agree on the sign, and span 0.33 eV, or 50% of r²SCAN+rVV10's value. RPBE, without dispersion, has the same sign as r²SCAN+rVV10.", "zero_point_term_to_add_eV": {"r²SCAN+rVV10": -0.09}}, {"quantity": "reaction energy to the lowest product found", "definition": "The energy of the same bond's splitting, to the lowest product of a separate search over sites and conformers, which a learned potential proposed and DFT relaxed. No path to that product was calculated. This case's series take this value. In it C65 is bonded to H66, F69, F68 and Ag50; F67 is bonded to Ag61, Ag49 and Ag64.", "eV": {"r²SCAN+rVV10": 0.59, "rev-vdW-DF2": 0.86, "RPBE": 1.49}, "agreement": "The slab's 2 methods with dispersion agree on the sign, and span 0.27 eV, or 46% of r²SCAN+rVV10's value. RPBE, without dispersion, has the same sign as r²SCAN+rVV10."}], "rate_constants": {"about": "log₁₀ of rates in s⁻¹ over one saddle at one site, by harmonic transition-state theory. Each takes its method's energies, and r²SCAN+rVV10's quantum vibrations of the atoms that the zero-point terms cover, with those under 50 cm⁻¹ raised to that. The spread is that of the methods with dispersion. It isn't the whole error, since tunnelling, other paths, anharmonic motion and the other atoms' entropy are left out. None is given where a barrier is too low for the theory, or from a molecule that the method binds by under 3kT. They haven't been checked against measurements, and aren't rates of growth or etching.", "tables": [{"of": "From the gas over the saddle. It's for a free site and an ideal gas at 1 Torr, and holds while adsorbed molecules mostly desorb again. None is given where they would mostly fill the site.", "rates": [{"celsius": 25, "log10_per_second": {"r²SCAN+rVV10": -23.7, "rev-vdW-DF2": -26.2, "RPBE": -33.5}, "spread_in_decades": 2.5}, {"celsius": 250, "log10_per_second": {"r²SCAN+rVV10": -11.9, "rev-vdW-DF2": -13.2, "RPBE": -17.4}, "spread_in_decades": 1.3}, {"celsius": 600, "log10_per_second": {"r²SCAN+rVV10": -5.3, "rev-vdW-DF2": -6.1, "RPBE": -8.6}, "spread_in_decades": 0.8}]}, {"of": "From intermediate 1 over the saddle. The molecule can desorb instead, so this doesn't rank gases by how readily they react.", "rates": [{"celsius": 25, "log10_per_second": {"r²SCAN+rVV10": -17.1, "rev-vdW-DF2": -17.8, "RPBE": null}, "spread_in_decades": 0.7}, {"celsius": 250, "log10_per_second": {"r²SCAN+rVV10": -4.0, "rev-vdW-DF2": null, "RPBE": null}}]}, {"of": "Backwards from the path's end over the saddle.", "rates": [{"celsius": 25, "log10_per_second": {"r²SCAN+rVV10": -2.9, "rev-vdW-DF2": 0.3, "RPBE": 4.4}, "spread_in_decades": 3.2}, {"celsius": 250, "log10_per_second": {"r²SCAN+rVV10": 4.3, "rev-vdW-DF2": 6.1, "RPBE": 8.5}, "spread_in_decades": 1.8}, {"celsius": 600, "log10_per_second": {"r²SCAN+rVV10": 8.2, "rev-vdW-DF2": 9.3, "RPBE": 10.7}, "spread_in_decades": 1.1}]}]}, "notes": ["Where two minima follow each other on the path, the saddle between them wasn't located. They can differ in conformation or in bonding."], "states": {"about": "All of these are r²SCAN+rVV10's, unless a key names another method. An atom's number is its place in the cell, and a bonded neighbour is any atom within about 1.3 times the sum of the covalent radii, which at a saddle can be a mere contact. Energies count from the surface before the step, with any arriving gas far away. An imaginary wavenumber is from DFT's curvature along a direction that the optimiser's model gave, so its size is a lower limit. Stiff vibrations are the harmonic ones above 1300 cm⁻¹, of the atoms around the reacting bonds alone. Atoms' moments are Hirshfeld's. Where a molecule has no bound empty level, its LUMO is a state of its box. A d band's centre is taken from 10 eV below the Fermi level to 5 eV above. The dipole is the whole cell's, and is positive where its positive end is on top.", "in_order": [{"state": "the surface before the step", "is": "a minimum", "bonded_neighbours_Å": {"Ag49": "9 Ag at 2.88 to 2.88"}, "bader_charges_e": {"Ag49": -0.02}, "work_function_eV": 4.51, "d_band_centres_from_the_fermi_level_eV": {"Ag49": -4.42}, "dipole_e_Å": 0.0}, {"state": "the arriving gas", "is": "a molecule of CHF₃", "lengths_Å": {"F67–C65": 1.34}, "stiff_vibrations_per_cm": [1378, 1383, 3103], "bonded_neighbours_Å": {"C65": "H66 1.09, F68 1.34, F67 1.34, F69 1.34", "F67": "C65 1.34"}, "bader_charges_e": {"C65": 1.93, "F67": -0.67}, "homo_lumo_gap_eV": {"r²SCAN+rVV10": 9.86}}, {"state": "the path's start", "is": "a minimum", "energy_eV": -0.23, "lengths_Å": {"F67–C65": 1.34, "Ag49–F67": 3.12}}, {"state": "intermediate 1", "is": "a minimum", "energy_eV": -0.23, "lengths_Å": {"F67–C65": 1.34, "Ag49–F67": 4.24}, "stiff_vibrations_per_cm": [1369, 1370, 3063], "bonded_neighbours_Å": {"Ag49": "9 Ag at 2.87 to 2.89", "C65": "H66 1.09, F69 1.33, F67 1.34, F68 1.34", "F67": "C65 1.34"}, "bader_charges_e": {"Ag49": -0.05, "C65": 1.91, "F67": -0.69, "sum over the atoms from the gas": -0.05}, "work_function_eV": 4.65, "dipole_e_Å": -0.08}, {"state": "the saddle", "is": "a saddle", "energy_eV": 1.65, "lengths_Å": {"F67–C65": 2.16, "Ag49–F67": 2.38}, "imaginary_wavenumber_per_cm": 286, "stiff_vibrations_per_cm": [1347, 3163], "bonded_neighbours_Å": {"Ag49": "F67 2.38, 9 Ag at 2.82 to 3.01", "C65": "H66 1.08, F69 1.31, F68 1.31", "F67": "Ag52 2.37, Ag49 2.38, Ag53 2.39"}, "bader_charges_e": {"Ag49": 0.12, "C65": 1.42, "F67": -0.7, "sum over the atoms from the gas": -0.5}, "moments_muB": {"cell": 0.65, "Ag49": 0.0, "C65": 0.44, "F67": 0.02}, "work_function_eV": 4.27, "dipole_e_Å": 0.16, "other_bonds_since_the_reactants": "Ag52–F67 and Ag53–F67 formed"}, {"state": "the path's end", "is": "a minimum", "energy_eV": 0.66, "lengths_Å": {"F67–C65": 4.32, "Ag49–F67": 2.28}, "stiff_vibrations_per_cm": [1334, 3035], "bonded_neighbours_Å": {"Ag49": "F67 2.28, 9 Ag at 2.81 to 3.05", "C65": "H66 1.09, F68 1.38, F69 1.39, Ag61 2.19", "F67": "Ag52 2.28, Ag49 2.28, Ag53 2.29"}, "bader_charges_e": {"Ag49": 0.2, "C65": 0.95, "F67": -0.72, "sum over the atoms from the gas": -1.07}, "work_function_eV": 4.9, "dipole_e_Å": -0.23, "other_bonds_since_the_reactants": "Ag52–F67, Ag53–F67 and Ag61–C65 formed"}]}, "structures": {"about": "Positions in Å of the reacting groups and the atoms that hold them, with the vacuum along +z. The minima and saddles are r²SCAN+rVV10's. The slab is periodic in its plane, so two bonded atoms may be printed a cell apart.", "the path's start": "Ag49 -0.01 6.66 13.04; Ag52 1.43 4.17 13.04; Ag53 2.87 6.66 13.04; Ag61 -2.89 6.66 13.04; C65 -1.34 7.58 16.43; H66 -1.15 8.48 15.83; F67 -0.45 6.63 16.12; F68 -2.57 7.10 16.18; F69 -1.25 7.84 17.73", "the saddle": "Ag49 -0.07 6.70 13.03; Ag52 1.44 4.10 13.05; Ag53 2.93 6.69 13.06; Ag61 -2.91 6.66 13.04; C65 0.27 5.60 16.50; H66 -0.12 6.59 16.72; F67 1.41 5.82 14.68; F68 -0.61 4.69 16.14; F69 1.18 5.12 17.30", "the path's end": "Ag49 -0.07 6.72 13.05; Ag52 1.44 4.07 13.06; Ag53 2.95 6.71 13.05; Ag61 -2.91 6.67 13.12; C65 -2.82 6.12 15.23; H66 -2.73 6.95 15.94; F67 1.43 5.82 14.52; F68 -3.94 5.40 15.61; F69 -1.74 5.27 15.47"}, "run_times": ["search for the step's paths with the learned potential PET-MAD and D3(BJ) (69 atoms): 1,664 s on 16 vCPUs (AMD EPYC).", "starts for a second search with the learned potential PET-MAD and D3(BJ) (69 atoms): 151 s on 8 vCPUs (Intel Xeon).", "searches for saddles and their ends with a learned potential, and not DFT (69 atoms): 131 s on one shared H100.", "single points on a second search's paths with the learned potential PET-MAD and D3(BJ) (69 atoms): 51 s on 4 vCPUs (AMD EPYC).", "r²SCAN+rVV10 relaxation, with the learned potential PET-MAD choosing the steps, 8 runs (64 to 69 atoms): 226 to 1,035 s each on 16 vCPUs (AMD EPYC, AMD EPYC 9755, Intel Xeon, Intel Xeon 6975P-C, Intel Xeon Platinum 8375C).", "r²SCAN+rVV10 single point, with a search for lower electronic states, 11 runs (64 to 69 atoms): 614 to 3,957 s each on 16 vCPUs (AMD EPYC, AMD EPYC 9755, Intel Xeon, Intel Xeon 6975P-C).", "r²SCAN+rVV10 relaxation of a molecule in the DFT code, with the learned potential PET-MAD choosing the steps (5 atoms): 20 s on 8 vCPUs (AMD EPYC).", "r²SCAN+rVV10 single point of a molecule in the DFT code, with a search for lower electronic states (5 atoms): 22 s on 8 vCPUs (AMD EPYC).", "r²SCAN+rVV10 search for saddles and their ends in the DFT code, with the learned potential PET-MAD choosing the steps (69 atoms): 13,813 s on 16 vCPUs (AMD EPYC).", "a run of the DFT code that needed more memory (69 atoms): 14,438 s on 32 vCPUs (AMD EPYC).", "r²SCAN+rVV10 search for saddles and their ends in the DFT code, with the learned potential PET-MAD choosing the steps (69 atoms): 20,022 s on 60 vCPUs (AMD EPYC).", "r²SCAN+rVV10 single point, with a search for lower electronic states, 4 runs (69 atoms): 654 to 773 s each on 32 vCPUs (AMD EPYC 9755, Intel Xeon 6975P-C).", "rev-vdW-DF2 single point, with a search for lower electronic states, 2 runs (64 to 69 atoms): 396 to 1,004 s each on 16 vCPUs (AMD EPYC, Intel Xeon 6975P-C).", "RPBE single point, with a search for lower electronic states, 2 runs (64 to 69 atoms): 345 to 764 s each on 16 vCPUs (AMD EPYC, AMD EPYC 9755).", "rev-vdW-DF2 single point of a molecule in the DFT code, with a search for lower electronic states (5 atoms): 11 s on 8 vCPUs (AMD EPYC).", "RPBE single point of a molecule in the DFT code, with a search for lower electronic states (5 atoms): 7 s on 8 vCPUs (AMD EPYC).", "rev-vdW-DF2 single points on 3 structures in the DFT code, with a search for lower electronic states (69 atoms): 1,404 s on 32 vCPUs (AMD EPYC 9755).", "RPBE single points on 3 structures in the DFT code, with a search for lower electronic states (69 atoms): 1,485 s on 32 vCPUs (AMD EPYC 9755).", "r²SCAN+rVV10 force constants by finite differences in the DFT code, 3 runs (64 to 69 atoms): 695 to 3,080 s each on 16 vCPUs (Intel Xeon, Intel Xeon 6975P-C).", "r²SCAN+rVV10 force constants by finite differences in the DFT code (5 atoms): 59 s on 8 vCPUs (AMD EPYC).", "r²SCAN+rVV10 force constants by finite differences in the DFT code (69 atoms): 4,524 s on 32 vCPUs (AMD EPYC 9755)."]}